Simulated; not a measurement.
{"formula": "C20H32Cl2MnN4O12", "space_group": "P-1", "property": "refractive index and optical absorption", "method": {"name": "r²SCAN+rVV10 by independent particles, moved to HSE06's gap, without excitons, local fields, phonons or spin–orbit coupling", "program": "dft", "known_error": "We have no test on magnets, and in our tests on 54 other crystals with direct gaps over 1.2 eV, it missed the refractive index measured below the gap by 3% on average."}, "notes": ["The onsets share the error of HSE06's gap. We have no test on such magnets, and in our tests on 44 magnetic insulators of 3d metals HSE06 missed the measured gap by 0.7 eV on average.", "Coordinates of k are in the reciprocal axes of the conventional cell.", "The remaining notes are on the crystal's structure and ground state.", "Without a U, the gap in r²SCAN+rVV10 of a compound with moments on an open d shell can be several times too narrow.", "r²SCAN+rVV10 can choose the wrong magnetic order, or give one to a crystal that really has none."], "caution": "Some of these results are doubtful; see the notes after them.", "structure": {"cell": {"a": 6.396, "b": 10.254, "c": 10.401, "alpha": 84.79, "beta": 74.57, "gamma": 89.92}, "sites": [["N", "2i", 0.2074, 0.692, 0.5842], ["N", "2i", 0.3415, 0.0789, 0.3209], ["H", "2i", 0.1218, 0.593, 0.7743], ["H", "2i", 0.1387, 0.824, 0.7876], ["H", "2i", 0.1541, 0.7599, 0.9298], ["H", "2i", 0.1108, 0.7882, 0.1468], ["H", "2i", 0.1669, 0.3757, 0.693], ["H", "2i", 0.1751, 0.9119, 0.2076], ["H", "2i", 0.2084, 0.1993, 0.6171], ["H", "2i", 0.2184, 0.4037, 0.9443], ["H", "2i", 0.2611, -0.0104, 0.5138], ["H", "2i", 0.297, 0.7788, 0.3905], ["H", "2i", 0.315, 0.1847, 0.9305], ["H", "2i", 0.3437, 0.5674, 0.29], ["H", "2i", 0.4276, 0.0568, 0.8758], ["H", "2i", 0.3689, 0.3956, 0.2151], ["H", "2i", 0.413, 0.1757, 0.1318], ["H", "2i", 0.4613, 0.3747, 0.9233], ["Mn", "1a", 0, 0, 0], ["C", "2i", 0.1719, 0.5804, 0.6685], ["C", "2i", 0.1972, 0.4597, 0.6192], ["C", "2i", 0.2559, 0.2025, 0.5089], ["C", "2i", 0.2593, 0.448, 0.4812], ["C", "2i", 0.2695, 0.6847, 0.4497], ["C", "2i", 0.2834, 0.084, 0.4553], ["C", "2i", 0.2866, 0.3206, 0.4261], ["C", "2i", 0.295, 0.5656, 0.3979], ["C", "2i", 0.3443, 0.3104, 0.2875], ["C", "2i", 0.3704, 0.1903, 0.2372], ["O", "2i", 0.0612, 0.875, 0.172], ["O", "2i", 0.1165, 0.8401, 0.8831], ["O", "2i", 0.1829, 0.8065, 0.6295], ["O", "2i", 0.3203, 0.089, 0.952], ["O", "2i", 0.3319, 0.3487, 0.8978], ["O", "2i", 0.3711, 0.9644, 0.2721], ["Cl", "2i", 0.2087, 0.6027, 0.0604]], "relaxed_in": "r²SCAN+rVV10", "starting_structure": "a measured one from the Crystallography Open Database"}, "values": {"refractive_index_at_long_wavelengths": 1.78, "electronic_permittivity": 3.18, "refractive_index_at_589_nm": 1.86, "refractive_index_at_589_nm_by_polarisation": {"along a": 1.52, "at 30° from c": 1.74, "at 22° from b": 2.24}, "birefringence_at_long_wavelengths": 0.588, "birefringence_at_589_nm": 0.723, "abbe_number": null, "onset_of_direct_absorption_at_1_per_μm_eV": 2.83, "onset_above_band_gap_eV": 0.33, "onset_of_direct_absorption_at_10_per_μm_eV": 3.74, "direct_absorption_at_589_nm_per_μm": 0, "efficiency_of_an_ideal_solar_cell_0.5_μm_thick_by_direct_absorption_percent": 4.1}, "ground_state": {"method": "r²SCAN+rVV10", "program": "dft", "energy_above_hull_meV_per_atom": 245, "magnetic_order": "ferromagnetic", "kind_of_order_is_decided_in_this_method": false}, "notes_on_the_results": {"notes": ["Every transition is moved up by 1.66 eV, which makes the least direct gap 2.51 eV, as in HSE06. That is also its band gap.", "The transition across r²SCAN+rVV10's least direct gap, at the zone-boundary point k = (0, 0, 0.5), is forbidden or nearly so: its Kane energy 2|p|²/m is under 0.01 eV. The first transition at that point whose mean Kane energy is 1 eV or more lies 1.20 eV higher.", "Direct absorption that is under 1 per μm, but can still matter in a thick piece, begins at the least direct gap of 2.51 eV.", "Some polarisation reaches 1 per μm at 2.77 eV, and each has done so by 5.00 eV. But they don't all reach it at once until 5.38 eV.", "Up to 10 eV, the mean ε₂, smoothed by 0.1 eV, has 5 peaks, of which the lowest in energy and the most prominent are 0.14 at 2.9 eV, 3.9 at 3.9 eV, 3.2 at 4.7 eV and 2.1 at 6.4 eV.", "The mean index rises by 0.0757 from 656 to 486 nm, for an Abbe number of 11.3, which doesn't count, since the crystal absorbs at or near those wavelengths.", "Sunlight (AM1.5G) offers 6.1 mA/cm² above the band gap of 2.51 eV, of which a film 500 nm thick on a mirror, with no reflection at its front, absorbs 2.0. With only the radiative loss of a perfect absorber with that gap, a film's efficiency would be 4.1%. That is as uncertain as the absorption near the edge.", "The shift exceeds the gap that it corrects, so the strength of the absorption near the edge is uncertain. Where that absorption is strong, the index is uncertain too, even at long wavelengths. In a magnet one shift for all transitions is crude, and those within an ion's own shell, which colour many such crystals, are missing.", "The remaining notes are on the crystal's structure and ground state.", "Its volume ends 7% smaller and its cell's a ends 6% shorter than in the measured structure from which it began. The calculation leaves out thermal and zero-point expansion.", "The magnetic order is undecided, since the lowest states are too close to rank with confidence."]}, "run_times": {"this_property": ["HSE06 single point with band energies (71 atoms, 12 k-points, bands at 4 k-points, spin-polarised): 80 s on 32 vCPUs (Intel Xeon).", "r²SCAN+rVV10 single point with independent-particle optics (71 atoms, 72 k-points, 36-point k-mesh for the optics, 288 bands, k·p interpolation between the k-points, spin-polarised): 4.4 min on 16 vCPUs (Intel Xeon).", "r²SCAN+rVV10 single point with independent-particle optics (71 atoms, 72 k-points, 1 k-point for the optics, 89 empty bands, spin-polarised): 5.3 min on 16 vCPUs (Intel Xeon).", "Together these used 3.3 vCPU-hours."]}}